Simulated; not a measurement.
{"formula": "MnPt3Te8", "space_group": "R-3m", "property": "relaxed structure and formation energy", "method": {"name": "r²SCAN+rVV10", "program": "our DFT code", "known_error": "On layered crystals in our tests, it missed measured formation enthalpies by 0.08 eV per atom and volumes by 1.9% on average. Its competing phases and elements may have used any of our builds. Put on one zero, their energies agreed within 0.13 meV per atom in nine of ten, but about one magnetic run in fifty ended in another state."}, "notes": ["A learned potential took the relaxation's first steps, and DFT finished it. No distortion of lower symmetry was looked for, except any that an order of spins or orbitals brings, so the crystal may be unstable against one.", "The values with spin–orbit coupling rest on a further run, with no atom moved and the spins started along c. All the others leave it out. In our tests on six compounds, our DFT code and VASP differed by 0.01 eV per atom on average in the coupling's effect on the formation energy.", "The hull is built from a list of measured and predicted phases of these elements, in the same method. Most of those were relaxed by a learned potential and then loosely by DFT, which in a few left the potential's cell as it was.", "In our tests the cohesive energies of 22 transition metals missed by 0.4 eV per atom on average, and a compound carries its elements' errors in proportion.", "The states at the Fermi level are averaged over about 0.1 eV.", "A label such as Te1 counts that element's sites, in the structure's order.", "The formation energy is relative to antiferromagnetic δ-Mn (lower in r²SCAN+rVV10 than its usual form), fcc Pt and trigonal Te.", "Our list of phases has no other structure of this formula, so none was compared.", "r²SCAN+rVV10 can give a metal moments that are too large, or that the real one lacks, and can choose the wrong order."], "structure": {"cell": {"a": 7.913, "c": 18.112}, "sites": [["Mn", "3a", 0, 0, 0], ["Pt", "9e", 0.5, 0, 0], ["Te", "6c", 0, 0, 0.2562], ["Te", "18h", 0.1646, 0.8354, 0.5869]], "relaxed_in": "r²SCAN+rVV10", "before_relaxation": {"source": "a calculated one from the Alexandria database", "space_group": "C2/m", "cell": {"a": 13.019, "b": 7.989, "c": 7.799, "beta": 122.87}, "sites": [["Mn", "2a", 0, 0, 0], ["Pt", "2b", 0, 0.5, 0], ["Pt", "4f", 0.25, 0.25, 0.5], ["Te", "4i", 0.2443, 0, 0.2589], ["Te", "4i", 0.2549, 0, 0.7367], ["Te", "8j", 0.003, 0.2475, 0.2359]]}}, "values": {"formation_energy_eV_per_atom": -0.38, "energy_above_hull_meV_per_atom": 42, "cohesive_energy_eV_per_atom": 3.87, "band_gap_eV": 0.0, "states_at_fermi_level_per_eV_per_atom": 0.27, "unenhanced_sommerfeld_coefficient_mJ_per_K2_per_mol_of_atoms": 0.62, "density_g_per_cm3": 8.43, "volume_Å3_per_atom": 27.28, "magnetic_order": "ferromagnetic", "kind_of_order_is_decided_in_this_method": true, "net_moment_μB_per_formula_unit": 3.25, "formation_energy_with_spin_orbit_eV_per_atom": -0.367, "band_gap_with_spin_orbit_eV": 0.0, "states_at_fermi_level_with_spin_orbit_per_eV_per_atom": 0.32, "dimensions_of_bonding": 2, "is_polar": false, "nearest_neighbours_Å": {"Pt–Te": 2.68, "Mn–Te": 2.73}, "neighbours": {"Mn": "6 Te at 2.73 Å [MnTe₆ octahedron, angles 85 to 95°]", "Pt": "6 Te (2 at 2.68 and 4 at 2.69 Å) [PtTe₆ octahedron, angles 85 to 95°]", "Te1": "3 Pt at 2.68 Å", "Te2": "2 Pt at 2.69 Å and 1 Mn at 2.73 Å"}, "shortest_distances_of_other_pairs_Å": {"Mn–Pt": 3.96, "Pt–Pt": 3.96}, "lowest_mixture_of_other_formulas": [{"formula": "PtTe2", "space_group": "P-3m1", "share_of_atoms": 0.75, "formation_energy_eV_per_atom": -0.427, "structure_is_from": "the Materials Project"}, {"formula": "MnTe2", "space_group": "P-3m1", "share_of_atoms": 0.25, "formation_energy_eV_per_atom": -0.41, "structure_is_by_analogy": true}], "energy_above_that_mixture_meV_per_atom": 42}, "notes_on_the_results": {"notes": ["The crystal's relaxation began in space group C2/m with 12 atoms in the primitive cell, and ended within 0.03 Å of the higher symmetry of space group R-3m.", "Through its 6 Te, Mn shares edges with 6 Pt. Through its 6 Te, Pt shares edges with 2 Mn and 4 Pt.", "The strongest bonds, judged by their lengths, form layers, and the shortest contact between those is Te–Te at 3.87 Å.", "The MnTe₂ in the mixture lies 5 meV per atom below a measured form, which is in space group Pa-3 (COD 1011352)."]}, "run_times": {"relaxation_and_ground_state": ["The learned potential PET-OMat, first guess at the structure, which DFT may not use (12 atoms): 12 s on 4 vCPUs (Intel Xeon).", "Our DFT code, r²SCAN+rVV10 single point (12 atoms, 3×3×3 k-mesh, spin-polarised): 19 s on 4 vCPUs (Intel Xeon).", "Our DFT code, r²SCAN+rVV10 single point, 9 runs (spin-polarised, light settings): from 8 s (12 atoms, 105 k-points) to 88 s (48 atoms, 48 k-points) on 16 vCPUs, summing to 3.6 min.", "Our DFT code, r²SCAN+rVV10 relaxation, 9 runs (spin-polarised): from 21 s (12 atoms, 294 k-points, 2 steps) to 9.8 min (48 atoms, 96 k-points, 5 steps) on 16 vCPUs, summing to 33 min.", "Our DFT code, r²SCAN+rVV10 single point with band energies (12 atoms, 384 k-points, bands at 220 k-points, spin-polarised): 48 s on 16 vCPUs (AMD EPYC).", "Our DFT code, r²SCAN+rVV10 single point with density of states (12 atoms, 60 k-points, 480-point k-mesh for the density of states, spin-polarised): 21 s on 16 vCPUs (AMD EPYC).", "Our DFT code, r²SCAN+rVV10+SOC single point with density of states (12 atoms, 60 k-points, 480-point k-mesh for the density of states): 2.3 min on 16 vCPUs (Intel Xeon).", "Together these used 11 vCPU-hours."]}}